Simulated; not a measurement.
{"formula": "V2AlC", "space_group": "P6_3/mmc", "property": "the optical frequencies, with the atoms that move in each", "method": {"name": "lattice dynamics at Γ, starting from the crystal as relaxed in optB88-vdW", "program": "VASP 6.6.1", "run_in": "optB88-vdW", "as_run": ["VASP calculated the vibrations at Γ from displacements in optB88-vdW, for the relaxed crystal."], "in_general": "The harmonic frequencies at the zone centre of the primitive cell are calculated in the ground state's own method and magnetic order, for a metal or an insulator. They leave out the longitudinal shift, anharmonicity and the rest of the zone, so they can't show that a crystal is stable. Against 15 or more crystals' measurements, r²SCAN's and HSE06's highest frequency was typically 2 or 3% off, more if soft. Our DFT code gives the force constants, or VASP the forces on displaced atoms, from which our own scripts take them. The scripts impose the crystal's symmetry and the acoustic sum rule, and find the modes."}, "notes": ["VASP calculated the vibrations at Γ from displacements in optB88-vdW, for the relaxed crystal."], "values": {"lowest_optical_vibration_at_Γ_in_cm⁻¹": 107, "highest_vibration_at_Γ_without_the_longitudinal_shift_in_cm⁻¹": 689}, "structure": {"cell": {"a": 2.908, "c": 13.088}, "sites": [["V", "4f", "1/3", "2/3", 0.5857], ["Al", "2c", "1/3", "2/3", 0.25], ["C", "2a", 0, 0, 0]], "relaxed_in": "optB88-vdW", "starting_structure": "a calculated one from the Materials Project"}, "notes_on_the_results": {"notes": ["Optical vibrations at Γ in cm⁻¹, each with the element that has the largest share of its kinetic energy: 107 (×2, 90% V), 157 (×2, 89% Al), 161 (90% V), 189 (×2, 81% Al), 253 (×2, 89% V), 253 (×2, 100% V), 259 (65% Al), 347 (81% Al), 356 (100% V), 383 (65% V), 653 (90% C), 654 (90% C), 689 (×2, 90% C), 689 (×2, 90% C).", "Each element's frequency in cm⁻¹, if one of its atoms moved in every primitive cell, all in step, with the other atoms held, as a root mean square over sites and directions: V 266, Al 227 and C 643. That leaves out the forces between an atom and its own copies, the nearest 2.9 Å away, so an atom that moved alone could be far faster. The root mean square of all the frequencies at Γ, with the three acoustic ones as zero, is 389 cm⁻¹."]}, "run_times": {"this_calculation": ["VASP, optB88-vdW forces in one displaced cell for Γ phonons, 5 runs (8 atoms, 1,156 k-points): 3.5 to 7.1 min each on 16 vCPUs, summing to 27 min."]}}